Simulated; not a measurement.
{"formula": "Li2CaThTe4", "space_group": "P2/m", "property": "orbital make-up of the electronic states", "method": {"name": "r²SCAN+rVV10, with Löwdin's projections of the states", "program": "our DFT code", "known_error": "In our tests on 61 crystals, our DFT code and VASP agreed within 0.05 eV on a centre and 1 point on a share nine times in ten, but another choice of orbitals often changes a share by 10 to 60% of itself, and typically moves a centre by 0.1 eV, or by 0.3 for an early metal's d and 0.7 for a metal's p."}, "notes": ["Our DFT code projects the states on free atoms' orbitals, made orthogonal by Löwdin's method, and our own script averages over energy, so counts and shares are approximate.", "A shell's centre is the mean energy of the middle 80% of its filled states, over all its element's atoms, and its marks are the means around their 10% and 90% points. Its count includes its share of the bonds, so a formally empty shell has one too.", "Energies are from the valence-band top, and states are counted down to −12 eV, or −17 for Th 6d, Te 5s and Te 5p. A shell may have gaps between its marks, so its centre is a mean and needn't be a level. Weight in a distant band can pull a mark far out, and the centre too.", "The shares of the highest filled and the lowest empty state are means over any states that are degenerate with them. Those within 0.3 eV can differ, since a flatter band nearby can outweigh that state.", "In reality the 5f states of Th are much changed by spin–orbit coupling and by correlation, which are left out, so their figures are only a rough guide.", "The rest of the states lies in shells that aren't named, such as most elements' outer s, or in no orbital, as between the atoms. Most metals' empty p shells aren't projected on, so their neighbours' counts and shares take in part of that weight.", "The empty d shell of Ca is projected on for the shares, and not for the counts.", "The d shells of Ca and Th are wide enough to take in part of the neighbours' states, so their weight in the filled states can be too high.", "The f shell of Th is empty in the free atom, so its count is mixed in from other states, and its weight in the filled states depends much on the projection.", "r²SCAN puts the empty f levels of Th too low, so their share of the lowest empty states can be too high.", "These states are calculated without spin–orbit coupling, which would split Te 5p, Th 5f and Th 6d.", "The remaining notes are on the crystal's structure and ground state.", "The gap in r²SCAN+rVV10 is typically 20 to 30% too narrow, by our tests.", "With spin–orbit coupling a gap in r²SCAN+rVV10 is usually too narrow, so it needn't be nearer the real one than the gap without."], "values": {"filled_shells": {"Th 6d": {"electrons_per_atom": 2.4, "centre_eV": null, "lower_mark_eV": null, "upper_mark_eV": -1.0}, "Th 5f": {"electrons_per_atom": 0.6, "centre_eV": -1.08, "lower_mark_eV": -3.4, "upper_mark_eV": -0.4}, "Te 5s": {"electrons_per_atom": 1.7, "centre_eV": -10.07, "lower_mark_eV": -10.6, "upper_mark_eV": -9.1}, "Te 5p": {"electrons_per_atom": 4.9, "centre_eV": -1.66, "lower_mark_eV": -3.0, "upper_mark_eV": -0.5}}, "shares_within_0.3_eV_of_the_valence_band_top_percent": {"Te 5p": 86, "Th 5f": 8, "Th 6d": 2, "Ca 3d": 1, "Te 5s": 1, "the rest": 2}, "shares_within_0.3_eV_of_the_conduction_band_bottom_percent": {"Th 6d": 74, "Te 5p": 9, "Th 5f": 5, "Ca 3d": 3, "the rest": 8}, "shares_of_the_highest_filled_state_percent": {"Te 5p": 84, "Th 5f": 13, "the rest": 2}, "shares_of_the_lowest_empty_state_percent": {"Th 6d": 77, "Te 5p": 8, "Ca 3d": 7, "the rest": 8}}, "structure": {"cell": {"a": 7.447, "b": 4.463, "c": 7.626, "beta": 109.39}, "sites": [["Li", "1a", 0, 0, 0], ["Li", "1f", 0, 0.5, 0.5], ["Ca", "1e", 0.5, 0.5, 0], ["Th", "1g", 0.5, 0, 0.5], ["Te", "2m", 0.2422, 0, 0.7451], ["Te", "2n", 0.2389, 0.5, 0.2511]], "relaxed_in": "r²SCAN+rVV10", "starting_structure": "a calculated one from the Alexandria database"}, "ground_state": {"method": "r²SCAN+rVV10", "program": "our DFT code", "energy_above_hull_meV_per_atom": 20, "magnetic_order": "none"}, "notes_on_the_results": {"notes": ["Part of Th 6d lies far down, among the s bands, which pull its lower mark down to −9.2 eV, and can pull its centre too, which comes out at −2.81 eV, so neither is given as a value."]}, "run_times": {"this_property": ["Our DFT code, r²SCAN+rVV10 single point with density of states, 2 runs (8 atoms, 96 k-points, 832-point k-mesh for the density of states): 27 to 37 s each on 16 vCPUs (Intel Xeon).", "Of these, the runs added for the analysis of the shells (methods run: r²SCAN+rVV10) used 7.2 vCPU-minutes.", "Of these, the runs added for the analysis of the band edges (methods run: r²SCAN+rVV10) used 9.9 vCPU-minutes.", "A calculation may also rest on runs that weren't added for it."]}}